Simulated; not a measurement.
{"formula": "HgN2Br2", "space_group": "C2/m", "property": "effective masses", "method": {"name": "r²SCAN+rVV10 without spin–orbit coupling or phonons, as the bare bands' conductivity masses, averaged over each edge's carriers at 300 K", "program": "The DFT code and BoltzTraP2 26.3.1", "known_error": "We have no test on crystals of molecules, whose masses depend strongly on the functional, and whose real carriers often hop as small polarons."}, "notes": ["A carrier's mass is the harmonic mean over directions.", "The distance to the next band is the least at one k-point, among the states within 0.1 eV of the edge.", "Spin–orbit coupling on its heavy atoms can change the masses markedly.", "Coordinates of k are in the reciprocal axes of the conventional cell.", "The remaining notes are on the crystal's structure and ground state.", "In a crystal of molecules, the gap in r²SCAN+rVV10 was typically 35 to 45% narrower than by G₀W₀ in our tests."], "caution": "The crystal's structure or ground state is in some doubt; see the notes after the results.", "structure": {"cell": {"a": 6.597, "b": 4.731, "c": 9.647, "beta": 65.93}, "sites": [["Hg", "2a", 0, 0, 0], ["N", "4i", 0.0685, 0, 0.5181], ["Br", "4i", 0.3968, 0, 0.8178]], "relaxed_in": "r²SCAN+rVV10", "starting_structure": "a calculated one from the Alexandria database"}, "values": {"electron_mass_mₑ": 1.4, "electron_masses_by_direction_mₑ": {"at 11° from a": 0.91, "along b": 1.2, "at 11° from the normal to the ab plane": 5.0}, "electron_density_of_states_mass_mₑ": 1.6, "effective_density_of_conduction_states_at_300_K_per_cm3": 5.2e+19, "conduction_bottom_at": "zone-boundary point k = (1, 0, 1)", "distance_to_the_next_conduction_band_eV": 1.83, "hole_mass_mₑ": 1.6, "hole_masses_by_direction_mₑ": {"along a": 0.74, "along b": 1.9, "normal to the ab plane": 42}, "hole_density_of_states_mass_mₑ": 5.1, "effective_density_of_valence_states_at_300_K_per_cm3": 2.9e+20, "valence_top_at": "zone-boundary point k = (0.5, 0.5, 0.5)", "distance_to_the_next_valence_band_eV": 0.27}, "ground_state": {"method": "r²SCAN+rVV10", "program": "dft", "energy_above_hull_meV_per_atom": 10, "magnetic_order": "none"}, "notes_on_the_results": {"notes": ["The remaining notes are on the crystal's structure and ground state.", "The crystal's relaxation moved far from the starting structure."]}, "run_times": {"this_property": ["r²SCAN+rVV10 single point with band energies (5 atoms, 72 k-points, bands at 116 k-points): 16 s on 4 vCPUs (Intel Xeon).", "r²SCAN+rVV10 single point with band energies, 4 runs (5 atoms, 72 k-points): from 9 s (bands at 264 k-points) to 13 s (bands at 320 k-points) on 16 vCPUs (Intel Xeon), summing to 44 s.", "BoltzTraP2, band interpolation and Boltzmann transport (5 atoms, 3 bands, 642 irreducible k-points): 7 s on 4 vCPUs (AMD EPYC).", "Together these used 13 vCPU-minutes."]}}